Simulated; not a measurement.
{"formula": "Cs2RbCeF6", "space_group": "P2_1/c", "property": "band gap", "method": {"name": "HSE06, without phonons or spin–orbit coupling", "program": "dft", "known_error": "We have no test on such magnets, and in our tests on 44 magnetic insulators of 3d metals HSE06 missed the measured gap by 0.7 eV on average."}, "notes": ["The remaining notes are on the crystal's structure and ground state.", "r²SCAN+U can choose the wrong magnetic order, or give one to a crystal that really has none."], "caution": "The crystal's structure or ground state is in some doubt; see the notes after the results.", "values": {"band_gap_eV": 3.82, "gap_type": "direct", "valence_top_at": "Γ", "conduction_bottom_at": "Γ", "least_direct_gap_eV": 3.82, "sizes_of_the_largest_moments_within_atomic_spheres_μB": {"Ce": 0.93}}, "structure": {"cell": {"a": 6.901, "b": 7.035, "c": 11.936, "beta": 125.13}, "sites": [["Cs", "4e", 0.2366, 0.0397, 0.7487], ["Rb", "2a", 0, 0, 0], ["Ce", "2d", 0.5, 0, 0.5], ["F", "4e", 0.194, 0.1901, 0.4588], ["F", "4e", 0.2596, 0.7384, 0.4464], ["F", "4e", 0.3621, 0.0365, 0.274]], "relaxed_in": "r²SCAN+U (U = 1 eV on Ce)", "starting_structure": "a guess, made by putting other elements into another crystal's structure, and relaxing or resizing it with learned potentials"}, "ground_state": {"method": "r²SCAN+U", "program": "dft", "energy_above_hull_meV_per_atom": 5, "band_gap_eV": 2.33, "magnetic_order": "ferromagnetic", "kind_of_order_is_decided_in_this_method": false}, "notes_on_the_results": {"notes": ["Both edges belong to the majority spin.", "The remaining notes are on the crystal's structure and ground state.", "Learned potentials relaxed some other structures of this formula and put them higher, and DFT didn't calculate them, so one may still be lower.", "The magnetic order is undecided, since the lowest states are too close to rank with confidence."]}, "run_times": {"this_property": ["HSE06 single point with band energies (20 atoms, 18 k-points, bands at 7 k-points, spin-polarised): 12 min on 16 vCPUs (Intel Xeon)."]}}